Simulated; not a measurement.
{"material": "amorphous Ti₀.₉Zr₀.₁O₂ on GaP", "family": "amorphous insulators on silicon, germanium and other cubic channels", "design": {"channel": "GaP", "host": "Ti", "guest": "Zr", "share": 0.1, "nitrogen": 0}, "what": "one cell of amorphous Ti₀.₉Zr₀.₁O₂", "formula": "Ti31Zr3O68", "method": "Quenched from the melt with the learned potential PET-MAD, which also gave the vibrations, and relaxed with its cell in r²SCAN (our DFT code). The gap with vibrations is from one snapshot, so its difference from the gap at rest is noisy. A gap is at Γ. It passes over one filled level for every 20 anions, and up to as many empty ones that are spread over fewer than ten atoms. Our DFT code is version 0.2.0, and VASP is version 6.6.1, in our patched build r10. PET-MAD gives forces in two ways, as the gradient of its energy and by a quicker direct prediction, which needn't agree with it. This cell was quenched with the gradient, and the glasses in the method's own check against measurements with the direct forces. The optical permittivity is from r²SCAN in VASP.", "check_against_measurements": {"summary": "This method failed its check, against internal photoemission from one group on 12 channels and photoemission from seven groups on silicon. Between channels, a change in the insulator's conduction edge over the channel's valence edge was 0.68 eV off (root mean square), where 0.5 was allowed and predicting no change gives 0.70. A change of insulator was 0.69 eV off for electrons, against 0.64, and 0.87 for holes, against 0.92. Without silica, both were about twice as far off as predicting no change. Against internal photoemission, the conduction edges of insulators other than silica lay 0.5 eV too low on silicon, on average, and 0.5 eV too high on germanium. Barriers for holes were 0.7 eV too high on average, and Al₂O₃'s and HfO₂'s on silicon 0.9 to 2.3 eV too high. Nine of the alloy channels weren't compared, SiGe among them. The channel's gap, which the barrier for electrons subtracts, is unchecked, as are the density, the permittivity and the bonds.", "properties": {}}, "caveats": ["By our own rule, a cell is partly crystallised if its cations' strongest Bragg peak is over half a perfect crystal's. Glassy ones have 0.15 to 0.4 of it, and some lie between.", "The hybrid's gaps of these glasses can miss those of real films by about 2 eV either way. Silica's is 9.9 eV against a measured 8.9 (Afanas'ev and Stesmans, 2000)."], "quench_ps": 13.8, "partly_crystallised": false, "density_g_cm3": 3.627, "optical_permittivity_zz": 5.028, "gap_ev": {"r2scan": 3.161, "hse06": 4.333, "dielectric_dependent_pbe0": 4.611, "dielectric_dependent_pbe0_with_vibrations": 4.623}, "cations": {"Ti": {"anions_around": 5.29, "median_bond_angstrom": 1.913}, "Zr": {"anions_around": 6.667, "median_bond_angstrom": 2.158}}, "largest_force_left_ev_angstrom": 0.04, "structure_from_learned_potential": {"lattice_angstrom": [[10.998, 0.0, 0.0], [0.0, 10.998, 0.0], [0.0, 0.0, 10.998]], "sites_fractional": [["Ti", 0.3444, 0.4216, 0.2181], ["Ti", 0.1395, 0.2309, 0.256], ["O", 0.2081, 0.7824, 0.4912], ["O", 0.748, 0.4621, 0.7094], ["Ti", 0.4159, 0.4745, 0.9116], ["O", 0.8817, 0.6707, 0.4464], ["O", 0.7347, 0.4508, 0.1784], ["Ti", 0.6869, 0.9369, 0.9458], ["O", 0.3364, 0.6125, 0.8961], ["O", 0.4269, 0.0902, 0.083], ["Ti", 0.0957, 0.4695, 0.5866], ["O", 0.9675, 0.5666, 0.673], ["O", 0.7632, 0.6906, 0.6642], ["Zr", 0.9186, 0.7924, 0.3154], ["Ti", 0.5516, 0.667, 0.4187], ["Ti", 0.1466, 0.9705, 0.7638], ["O", 0.6992, 0.0494, 0.0796], ["O", 0.2865, 0.5701, 0.2237], ["O", 0.6404, 0.3243, 0.9667], ["O", 0.4688, 0.2639, 0.485], ["Ti", 0.5982, 0.4025, 0.105], ["O", 0.543, 0.9701, 0.6551], ["O", 0.7972, 0.94, 0.3007], ["O", 0.3094, 0.3637, 0.843], ["O", 0.5296, 0.9523, 0.9051], ["O", 0.3891, 0.6804, 0.4133], ["O", 0.6589, 0.5647, 0.5119], ["O", 0.8366, 0.695, 0.1847], ["Ti", 0.2159, 0.9452, 0.4323], ["O", 0.2014, 0.3461, 0.1302], ["Ti", 0.5126, 0.1321, 0.6006], ["Ti", 0.5513, 0.7168, 0.1013], ["O", 0.6338, 0.1053, 0.4787], ["Ti", 0.6696, 0.9597, 0.4088], ["Ti", 0.9603, 0.1611, 0.8535], ["O", 0.9979, 0.3135, 0.951], ["O", 0.0484, 0.1404, 0.1579], ["O", 0.6759, 0.7962, 0.0253], ["O", 0.1145, 0.8127, 0.8003], ["Ti", 0.4538, 0.8786, 0.7574], ["Ti", 0.1754, 0.6703, 0.8692], ["O", 0.7573, 0.9148, 0.7998], ["O", 0.8341, 0.2694, 0.7995], ["O", 0.5437, 0.4689, 0.799], ["Ti", 0.9632, 0.009, 0.5597], ["O", 0.0221, 0.9264, 0.4233], ["O", 0.9737, 0.0284, 0.7392], ["O", 0.3477, 0.1741, 0.6583], ["O", 0.0829, 0.5333, 0.9051], ["O", 0.207, 0.3219, 0.5629], ["Ti", 0.2255, 0.2691, 0.7372], ["O", 0.1606, 0.7276, 0.0233], ["Ti", 0.5636, 0.0918, 0.1689], ["Ti", 0.2202, 0.6748, 0.3462], ["O", 0.4201, 0.3909, 0.0691], ["O", 0.2093, 0.9669, 0.0535], ["Ti", 0.1416, 0.8431, 0.1408], ["O", 0.6147, 0.8136, 0.484], ["O", 0.8072, 0.9326, 0.5537], ["Ti", 0.8371, 0.5595, 0.5507], ["O", 0.148, 0.9889, 0.6031], ["O", 0.3554, 0.0354, 0.4752], ["O", 0.9439, 0.4309, 0.5048], ["O", 0.4595, 0.5915, 0.6075], ["O", 0.1842, 0.5556, 0.461], ["O", 0.5857, 0.25, 0.2198], ["O", 0.929, 0.1606, 0.5171], ["Ti", 0.3641, 0.9583, 0.004], ["Ti", 0.0873, 0.4197, 0.0345], ["Ti", 0.8862, 0.2772, 0.4056], ["O", 0.1432, 0.1464, 0.8257], ["O", 0.8349, 0.5369, 0.9456], ["O", 0.7304, 0.3495, 0.4329], ["O", 0.5931, 0.2183, 0.7159], ["O", 0.5039, 0.4495, 0.2995], ["O", 0.5853, 0.6972, 0.2614], ["O", 0.3144, 0.9598, 0.8366], ["O", 0.0718, 0.3605, 0.7256], ["O", 0.3023, 0.2942, 0.3254], ["O", 0.8335, 0.1852, 0.2797], ["Ti", 0.8464, 0.5535, 0.1096], ["Ti", 0.2961, 0.2034, 0.4743], ["Ti", 0.5827, 0.3219, 0.3762], ["Zr", 0.8874, 0.0596, 0.1601], ["O", 0.08, 0.7121, 0.265], ["O", 0.8972, 0.0722, 0.9683], ["O", 0.2014, 0.5801, 0.6888], ["O", 0.0295, 0.3199, 0.3274], ["O", 0.5544, 0.5622, 0.0364], ["O", 0.9939, 0.49, 0.1443], ["Ti", 0.7071, 0.8427, 0.6604], ["Ti", 0.671, 0.3331, 0.7999], ["O", 0.4202, 0.8136, 0.0708], ["O", 0.9861, 0.9, 0.1604], ["Ti", 0.6041, 0.5899, 0.6852], ["O", 0.2438, 0.867, 0.2813], ["Ti", 0.3026, 0.6626, 0.5848], ["Zr", 0.9232, 0.4504, 0.8109], ["O", 0.5556, 0.9822, 0.2865], ["O", 0.5678, 0.7496, 0.7524], ["O", 0.3405, 0.7909, 0.6802], ["O", 0.1706, 0.1188, 0.386]]}, "structure_after_r2scan": {"lattice_angstrom": [[11.057, -0.229, -0.105], [-0.229, 10.688, -0.13], [-0.105, -0.13, 11.03]], "sites_fractional": [["Ti", 0.3429, 0.4356, 0.2169], ["Ti", 0.1441, 0.2307, 0.2478], ["O", 0.2393, 0.7953, 0.5115], ["O", 0.7332, 0.4408, 0.6974], ["Ti", 0.4146, 0.4703, 0.9205], ["O", 0.8488, 0.6454, 0.4269], ["O", 0.7457, 0.4575, 0.182], ["Ti", 0.701, 0.9557, 0.93], ["O", 0.3303, 0.6025, 0.9211], ["O", 0.4476, 0.1082, 0.0871], ["Ti", 0.0887, 0.4652, 0.5855], ["O", 0.9505, 0.5547, 0.6613], ["O", 0.7515, 0.6671, 0.6486], ["Zr", 0.9184, 0.7836, 0.3204], ["Ti", 0.5467, 0.6555, 0.3911], ["Ti", 0.1533, 0.9752, 0.7671], ["O", 0.7014, 0.0608, 0.0795], ["O", 0.2871, 0.5875, 0.2282], ["O", 0.6365, 0.3166, 0.9784], ["O", 0.4855, 0.2741, 0.4863], ["Ti", 0.6038, 0.4099, 0.1099], ["O", 0.4931, 0.9551, 0.6497], ["O", 0.8039, 0.9338, 0.2976], ["O", 0.2946, 0.3631, 0.852], ["O", 0.5379, 0.9652, 0.8985], ["O", 0.397, 0.6727, 0.4291], ["O", 0.6215, 0.5366, 0.4997], ["O", 0.8429, 0.7009, 0.1699], ["Ti", 0.2225, 0.9505, 0.4419], ["O", 0.2043, 0.3531, 0.1286], ["Ti", 0.5056, 0.1178, 0.5923], ["Ti", 0.5691, 0.7333, 0.0888], ["O", 0.6416, 0.08, 0.5066], ["Ti", 0.674, 0.9504, 0.4037], ["Ti", 0.9529, 0.1538, 0.8504], ["O", 0.9984, 0.3102, 0.9469], ["O", 0.0438, 0.1428, 0.148], ["O", 0.6929, 0.8112, 0.0061], ["O", 0.1023, 0.8182, 0.8023], ["Ti", 0.4528, 0.8689, 0.7751], ["Ti", 0.1834, 0.6794, 0.8594], ["O", 0.7444, 0.9232, 0.7748], ["O", 0.8257, 0.2575, 0.8042], ["O", 0.5444, 0.4608, 0.8103], ["Ti", 0.9684, 0.003, 0.5568], ["O", 0.0379, 0.9146, 0.4263], ["O", 0.9704, 0.0278, 0.7293], ["O", 0.3421, 0.1911, 0.6566], ["O", 0.0768, 0.5398, 0.8962], ["O", 0.204, 0.3308, 0.5616], ["Ti", 0.2179, 0.2688, 0.7353], ["O", 0.1622, 0.7375, 0.0198], ["Ti", 0.5821, 0.1174, 0.1774], ["Ti", 0.2247, 0.6846, 0.3548], ["O", 0.4237, 0.3942, 0.0757], ["O", 0.2292, 0.977, 0.0856], ["Ti", 0.1452, 0.8407, 0.1476], ["O", 0.6153, 0.8072, 0.4832], ["O", 0.8228, 0.9069, 0.5397], ["Ti", 0.8188, 0.528, 0.5351], ["O", 0.1544, 0.0018, 0.606], ["O", 0.3676, 0.0541, 0.477], ["O", 0.9506, 0.4256, 0.4889], ["O", 0.4321, 0.5585, 0.6322], ["O", 0.1823, 0.5656, 0.4726], ["O", 0.5843, 0.2809, 0.2414], ["O", 0.9308, 0.1519, 0.5011], ["Ti", 0.3716, 0.9715, 0.0124], ["Ti", 0.0945, 0.4254, 0.0226], ["Ti", 0.8915, 0.2731, 0.3951], ["O", 0.1384, 0.1443, 0.833], ["O", 0.825, 0.5253, 0.9368], ["O", 0.7462, 0.361, 0.4384], ["O", 0.5794, 0.202, 0.7276], ["O", 0.5081, 0.4901, 0.297], ["O", 0.5905, 0.7315, 0.2508], ["O", 0.3132, 0.9672, 0.848], ["O", 0.0578, 0.3463, 0.7171], ["O", 0.3076, 0.3171, 0.3304], ["O", 0.8242, 0.1842, 0.2678], ["Ti", 0.8543, 0.5526, 0.099], ["Ti", 0.3024, 0.2226, 0.4753], ["Ti", 0.5864, 0.3713, 0.3974], ["Zr", 0.8844, 0.0501, 0.1544], ["O", 0.0803, 0.7069, 0.2759], ["O", 0.8832, 0.0506, 0.9575], ["O", 0.1849, 0.575, 0.6972], ["O", 0.0348, 0.3162, 0.3183], ["O", 0.5654, 0.5699, 0.0373], ["O", 0.0028, 0.4936, 0.1326], ["Ti", 0.7072, 0.8238, 0.6428], ["Ti", 0.6621, 0.3218, 0.8073], ["O", 0.4345, 0.8211, 0.056], ["O", 0.9945, 0.8986, 0.1669], ["Ti", 0.589, 0.5707, 0.6834], ["O", 0.2521, 0.8613, 0.2957], ["Ti", 0.3001, 0.6528, 0.6007], ["Zr", 0.9176, 0.4451, 0.8044], ["O", 0.5661, 0.9997, 0.2884], ["O", 0.565, 0.7389, 0.7391], ["O", 0.3216, 0.7564, 0.7409], ["O", 0.183, 0.1243, 0.3815]]}, "run_times": ["r²SCAN and HSE06 on the channel's crystal in our DFT code (8 atoms): 15 s on 16 vCPUs (AMD EPYC).", "melt and quench of the insulator on the channel with PET-MAD, 10 runs (220 atoms): 668 to 1,738 s each on 16 vCPUs (AMD EPYC, Intel Xeon).", "r²SCAN relaxation of the stack in our DFT code, 10 runs (220 atoms): 208 to 366 s each on 16 vCPUs (Intel Xeon).", "melt, quench and vibrations of the glass with PET-MAD, on its energy's gradient, 6 runs (102 atoms): 3,658 to 3,861 s each on 4 vCPUs (AMD EPYC).", "r²SCAN relaxation of the glass in our DFT code, 6 runs (102 atoms): 208 to 464 s each on 16 vCPUs (AMD EPYC, Intel Xeon).", "levels of the glass in our DFT code, once with HSE06 and twice with dielectric-dependent PBE0, 6 runs (102 atoms): 257 to 1,268 s each on 16 vCPUs (AMD EPYC, Intel Xeon)."]}